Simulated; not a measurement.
{"formula": "Hf3MnFe8", "space_group": "R3m", "property": "plasma frequency and Fermi velocity", "method": {"name": "r²SCAN", "program": "The DFT code and BoltzTraP2 26.3.1", "known_error": "In our tests on 28 metals, its plasma frequencies missed the measured ones by 13% in the median and were mostly too high, most of all in the magnets Fe and FeSn, at 1.7 and 2.6 times the measured."}, "notes": ["BoltzTraP2 interpolated the bands from 396 irreducible k-points. The sums over the Fermi surface are at 300 K, without spin–orbit coupling. The plasma frequency is Drude's, unscreened. All electrons are taken to have one mean free path λ, which isn't calculated. Correlations that make electrons heavier are left out.", "These are the figures of the magnetic order that is given, and can change much with that order.", "The remaining notes are on the crystal's structure and ground state.", "r²SCAN can give a metal moments that are too large, or that the real one lacks, and can choose the wrong order."], "values": {"plasma_frequency_eV": 2.75, "rms_fermi_velocity_1e5_m_per_s": 3.2, "resistivity_times_mean_free_path_1e-16_ohm_m2": 23.5, "lowest_plasma_frequency_eV": 2.43, "highest_plasma_frequency_eV": 2.89, "resistivity_times_mean_free_path_along_best_axis_1e-16_ohm_m2": 21.8, "resistivity_times_mean_free_path_along_worst_axis_1e-16_ohm_m2": 27.7, "spin_polarisation_of_current_percent": 31}, "structure": {"cell": {"a": 4.917, "c": 24.103}, "sites": [["Hf", "3a", 0, 0, 0], ["Hf", "3a", 0, 0, 0.1282], ["Hf", "3a", 0, 0, 0.5077], ["Mn", "3a", 0, 0, 0.629], ["Fe", "3a", 0, 0, 0.3156], ["Fe", "3a", 0, 0, 0.8157], ["Fe", "9b", 0.1673, 0.8327, 0.3985], ["Fe", "9b", 0.1672, 0.8328, 0.8996]], "relaxed_in": "r²SCAN", "starting_structure": "a calculated one, made by putting other elements into a structure from the Materials Project or the Crystallography Open Database and relaxing it with the learned potential PET-OMat"}, "ground_state": {"method": "r²SCAN", "program": "dft", "energy_above_hull_meV_per_atom": 0, "magnetic_order": "ferrimagnetic"}, "notes_on_the_results": {"notes": ["The plasma frequency is 2.89 eV in the ab plane and 2.43 along c, with a root mean square of 2.75.", "The resistivity times λ is 21.8 × 10⁻¹⁶ Ω m² in the ab plane and 27.7 along c, with a harmonic mean of 23.5.", "The mean plasma frequency is 2.23 eV for the majority spin and 1.61 eV for the minority spin, which add in squares. In these sums the two spins have 0.19 and 0.20 states per eV and atom, with root-mean-square velocities of 3.70 and 2.63 × 10⁵ m/s. With one relaxation time, the current's spin polarisation is 31%, in favour of the majority spin."]}, "run_times": {"this_property": ["r²SCAN single point with band energies, 6 runs (12 atoms, 500 k-points, spin-polarised): from 64 s (bands at 58 k-points) to 2.2 min (bands at 320 k-points) on 16 vCPUs (Intel Xeon), summing to 9.1 min.", "BoltzTraP2, band interpolation and Boltzmann transport, 3 runs (12 atoms, 16 bands): from 6 s (58 irreducible k-points) to 7 s (396 irreducible k-points) on 4 vCPUs (AMD EPYC), summing to 20 s.", "Together these used 2.4 vCPU-hours."]}}